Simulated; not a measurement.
{"formula": "CoSbF5", "space_group": "C2/c", "property": "orbital make-up of the electronic states", "method": {"name": "r²SCAN+U (U = 2.3 eV on Co), with Löwdin's projections of the states", "program": "our DFT code", "known_error": "In our tests on eleven compounds of Cr to Ni, VASP's U, which acts on other orbitals than our DFT code's, gave the d states 1 to 9 points more of the valence edge, in one made the lowest empty state another band's, and moved the d states' centre up by up to 0.4 eV and the anion's p down by up to 0.6 in the five where those were compared, while another choice of orbitals often changes a share by 10 to 60% of itself."}, "notes": ["Our DFT code projects the states on free atoms' orbitals, made orthogonal by Löwdin's method, and our own script averages over energy, so counts and shares are approximate.", "A shell's centre is the mean energy of the middle 80% of its filled states, over all its element's atoms, and its marks are the means around their 10% and 90% points. Its count includes its share of the bonds, so a formally empty shell has one too.", "What a shell has below the lowest energy that is counted, as in the 2s bands of N, O and F, is left out, so its count can be short.", "Energies are from the valence-band top, and states are counted down to −12 eV, or −17 for Sb 5s. A shell may have gaps between its marks, so its centre is a mean and needn't be a level. Weight in a distant band can pull a mark far out, and the centre too.", "The U lowers the filled states of the shell that it acts on and raises the empty ones, so these figures depend on its size.", "The shares of the highest filled and the lowest empty state are means over any states that are degenerate with them. Those within 0.3 eV can differ, since a flatter band nearby can outweigh that state.", "The rest of the states lies in shells that aren't named, such as most elements' outer s, or in no orbital, as between the atoms. Most metals' empty p shells aren't projected on, so their neighbours' counts and shares take in part of that weight.", "These states are calculated without spin–orbit coupling, which would split Sb 5p.", "The remaining notes are on the crystal's structure and ground state.", "In our tests on five chlorides and bromides, the gap in r²SCAN with a U was up to 1.5 eV too narrow. We have tested no fluoride, whose gap may be several eV too narrow.", "r²SCAN+U can choose the wrong magnetic order, or give one to a crystal that really has none."], "caution": "The crystal's structure or ground state is in some doubt; see the notes after the results.", "values": {"filled_shells": {"Co 3d": {"electrons_per_atom": 7.1, "centre_eV": -2.22, "lower_mark_eV": -5.3, "upper_mark_eV": -0.1}, "Sb 5s": {"electrons_per_atom": 1.7, "centre_eV": -5.86, "lower_mark_eV": -9.1, "upper_mark_eV": -1.0}, "Sb 5p": {"electrons_per_atom": 1.1, "centre_eV": -4.72, "lower_mark_eV": -6.3, "upper_mark_eV": -1.2}, "F 2p": {"electrons_per_atom": 5.7, "centre_eV": -4.12, "lower_mark_eV": -6.2, "upper_mark_eV": -2.1}}, "shares_within_0.3_eV_of_the_valence_band_top_percent": {"Co 3d": 80, "F 2p": 17, "Sb 5s": 2, "Sb 5p": 1, "the rest": 1}, "shares_within_0.3_eV_of_the_conduction_band_bottom_percent": {"Co 3d": 77, "Sb 5p": 15, "F 2p": 4, "the rest": 3}, "shares_of_the_highest_filled_state_percent": {"Co 3d": 76, "F 2p": 21, "Sb 5s": 2, "Sb 5p": 1}, "shares_of_the_lowest_empty_state_percent": {"Sb 5p": 56, "Co 3d": 22, "F 2p": 6, "the rest": 15}}, "structure": {"cell": {"a": 6.971, "b": 7.317, "c": 7.425, "beta": 98.25}, "sites": [["Co", "4a", 0, 0, 0], ["Sb", "4e", 0, 0.455, 0.25], ["F", "4e", 0, 0.9097, 0.25], ["F", "8f", 0.1166, 0.25, 0.1313], ["F", "8f", 0.2137, 0.4264, 0.4847]], "relaxed_in": "r²SCAN+U (U = 2.3 eV on Co)", "starting_structure": "a calculated one from the Alexandria database"}, "ground_state": {"method": "r²SCAN+U", "program": "our DFT code", "energy_above_hull_meV_per_atom": 68, "magnetic_order": "antiferromagnetic"}, "notes_on_the_results": {"notes": ["The remaining notes are on the crystal's structure and ground state.", "The electrons with a U may settle in several states, and this is the lowest that a search found in this cell."]}, "run_times": {"this_property": ["Our DFT code, r²SCAN+U single point with density of states (14 atoms, 100 k-points, 968-point k-mesh for the density of states, spin-polarised): 87 s on 16 vCPUs (AMD EPYC)."]}}